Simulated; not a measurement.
{"formula": "Sr2RhTaO6", "space_group": "I4/m", "property": "orbital make-up of the electronic states", "method": {"name": "r²SCAN, with Löwdin's projections of the states", "program": "our DFT code", "known_error": "In our tests on 61 crystals, our DFT code and VASP agreed within 0.05 eV on a centre and 1 point on a share nine times in ten, but another choice of orbitals often changes a share by 10 to 60% of itself, and typically moves a centre by 0.1 eV, or by 0.3 for an early metal's d and 0.7 for a metal's p."}, "notes": ["Our DFT code projects the states on free atoms' orbitals, made orthogonal by Löwdin's method, and our own script averages over energy, so counts and shares are approximate.", "A shell's centre is the mean energy of the middle 80% of its filled states, over all its element's atoms, and its marks are the means around their 10% and 90% points. Its count includes its share of the bonds, so a formally empty shell has one too.", "What a shell has below the lowest energy that is counted, as in the 2s bands of N, O and F, is left out, so its count can be short.", "Energies are from the valence-band top, and states are counted down to −12 eV. A shell may have gaps between its marks, so its centre is a mean and needn't be a level. Weight in a distant band can pull a mark far out, and the centre too.", "The shares of the highest filled and the lowest empty state are means over any states that are degenerate with them. Those within 0.3 eV can differ, since a flatter band nearby can outweigh that state.", "The rest of the states lies in shells that aren't named, such as most elements' outer s, or in no orbital, as between the atoms. Most metals' empty p shells aren't projected on, so their neighbours' counts and shares take in part of that weight.", "The empty d shell of Sr is projected on for the shares, and not for the counts.", "The d shell of Sr is wide enough to take in part of the neighbours' states, so its weight in the filled states can be too high.", "These states are calculated without spin–orbit coupling, which would split Ta 5d.", "The remaining notes are on the crystal's structure and ground state.", "In our tests on compounds of Rh, Ir, Pd, Pt or Au with oxygen or a halogen, the gap in r²SCAN was typically 30 to 50% narrower than HSE06's, which may itself be too wide."], "values": {"filled_shells": {"Rh 4d": {"electrons_per_atom": 7.2, "centre_eV": -2.63, "lower_mark_eV": -6.2, "upper_mark_eV": -0.2}, "Ta 5d": {"electrons_per_atom": 2.5, "centre_eV": -5.18, "lower_mark_eV": -6.6, "upper_mark_eV": -2.6}, "O 2p": {"electrons_per_atom": 5.1, "centre_eV": -3.84, "lower_mark_eV": -6.2, "upper_mark_eV": -1.7}}, "shares_within_0.3_eV_of_the_valence_band_top_percent": {"Rh 4d": 58, "O 2p": 39, "Sr 4d": 2, "the rest": 1}, "shares_within_0.3_eV_of_the_conduction_band_bottom_percent": {"Rh 4d": 57, "Ta 5d": 16, "O 2p": 14, "Sr 4d": 1, "the rest": 12}, "shares_of_the_highest_filled_state_percent": {"Rh 4d": 57, "O 2p": 41, "Sr 4d": 2, "the rest": 1}, "shares_of_the_lowest_empty_state_percent": {"Rh 4d": 58, "Ta 5d": 18, "O 2p": 10, "Sr 4d": 2, "the rest": 12}}, "structure": {"cell": {"a": 5.593, "c": 8.001}, "sites": [["Sr", "4d", 0, 0.5, 0.25], ["Rh", "2a", 0, 0, 0], ["Ta", "2b", 0, 0, 0.5], ["O", "4e", 0, 0, 0.2534], ["O", "8h", 0.2157, 0.2913, 0]], "relaxed_in": "r²SCAN", "starting_structure": "a calculated one, made by putting other elements into a structure from the Materials Project or the Crystallography Open Database and relaxing it with the learned potential PET-OMat"}, "ground_state": {"method": "r²SCAN", "program": "our DFT code", "energy_above_hull_meV_per_atom": 0, "magnetic_order": "none"}, "run_times": {"this_property": ["Our DFT code, r²SCAN single point with density of states, 2 runs (10 atoms, 6×6×6 k-mesh, 14×14×14 k-mesh for the density of states): 11 s each on 16 vCPUs (AMD EPYC).", "Of these, the runs added for the analysis of the shells (methods run: r²SCAN) used 2.9 vCPU-minutes.", "Of these, the runs added for the analysis of the band edges (methods run: r²SCAN) used 2.9 vCPU-minutes.", "A calculation may also rest on runs that weren't added for it."]}}